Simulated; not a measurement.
{"series": "SiIN(CH3)2* → SiN(CH3)2* + I*, on the clean faces of conductors", "what_changes": "the face", "about": "These values are gathered from the members' own records, and the series may have further members that aren't given here. A pair of members is compared in the methods that have both. The methods disagree on it if two put it in opposite orders, each by more than any stated margin, and it's otherwise too close to tell if one is within that margin. Signs are counted likewise. A percentage is null where the mean size is within the margin. Agreement between methods doesn't show that they're right.", "quantities": [{"quantity": "the reaction's energy, in eV", "methods_and_checks": ["Plane-wave PAW DFT. rev-vdW-DF2 made the structures and vibrations, from starts that learned potentials proposed, and r²SCAN+rVV10, optB88-vdW and RPBE are single points on those structures. optB88-vdW is close kin to rev-vdW-DF2, so their agreement shows little, and RPBE has no dispersion, so it binds large fragments too weakly. A star marks what is adsorbed. Each fragment is alone in its cell on a clean face, where a film that grows is crowded and rough. Energies are electronic, with no zero-point energy unless they say so. Against 9 binding energies of H, O and small molecules on Ru, Rh and Ir, derived from measurements, the mean absolute error was 0.33 eV (29% of the mean size) in rev-vdW-DF2, 0.49 (43%) in r²SCAN+rVV10, 0.33 (29%) in optB88-vdW and 0.29 (25%) in RPBE. In rev-vdW-DF2, all of them were too strong. RPBE's error is mostly that of NH₃ and two alkanes, which it binds too weakly or not at all. In rev-vdW-DF2, 7 differences between them of over 0.2 eV (0.61 on average) were 25% off, and 100% had the right sign. So rev-vdW-DF2 missed our pass mark (0.2 eV and 25%, with differences under 50% off and 85% right in sign). Trends between faces are barely tested. No measured case had a halogen, a precursor or a large ligand, or was on Mo or a compound."], "members": [{"member": "C49-TiSi₂(021)", "rev-vdW-DF2": -0.61, "r²SCAN+rVV10": -0.68, "optB88-vdW": -0.53, "RPBE": -0.68}, {"member": "C54-TiSi₂(111)", "rev-vdW-DF2": 0.09, "r²SCAN+rVV10": 0.16, "optB88-vdW": 0.17, "RPBE": 0.07}, {"member": "C54-TiSi₂(131)", "note": "SiIN(CH3)2* is 0.84 eV higher in rev-vdW-DF2 in the lowest pose found with no bond past the usual limit.", "rev-vdW-DF2": -0.38, "r²SCAN+rVV10": -0.31, "optB88-vdW": -0.42, "RPBE": -0.41}, {"member": "HfSi(210)", "rev-vdW-DF2": -0.17, "r²SCAN+rVV10": -0.19, "optB88-vdW": -0.23, "RPBE": -0.28}, {"member": "Mo₃Si(110)", "rev-vdW-DF2": -0.04, "r²SCAN+rVV10": 0.03, "optB88-vdW": 0.07, "RPBE": 0.08}, {"member": "Mo₅Si₃(110)", "rev-vdW-DF2": -0.83, "r²SCAN+rVV10": -0.91, "optB88-vdW": -0.78, "RPBE": -0.88}, {"member": "NbSi₂(10-12)", "rev-vdW-DF2": -0.44, "r²SCAN+rVV10": -0.51, "optB88-vdW": -0.41, "RPBE": -0.79}, {"member": "TaSi₂(10-12)", "note": "I* moves an atom of the slab by 1.39 Å, so it doesn't simply lie on the face as that was cut.", "rev-vdW-DF2": -0.31, "r²SCAN+rVV10": -0.36, "optB88-vdW": -0.31, "RPBE": -0.36}, {"member": "TiSi(210)", "rev-vdW-DF2": 0.02, "r²SCAN+rVV10": 0.04, "optB88-vdW": 0.02, "RPBE": 0.06}, {"member": "Ti₅Si₃(0001)", "note": "SiIN(CH3)2* has no spin in r²SCAN+rVV10, which would make the slab a stronger magnet. Its energy includes rev-vdW-DF2's change with spin less the clean slab's, of -0.01 eV. SiIN(CH3)2* had the program's warning on its electronic state: unconfirmed state. SiN(CH3)2* has no spin in r²SCAN+rVV10, which would make the slab a stronger magnet. Its energy includes rev-vdW-DF2's change with spin less the clean slab's, of -0.01 eV. SiN(CH3)2* had the program's warning on its electronic state: unconfirmed state. I* has no spin in r²SCAN+rVV10, which would make the slab a stronger magnet. Its energy includes rev-vdW-DF2's change with spin less the clean slab's, of -0.03 eV. I* had the program's warning on its electronic state: unconfirmed state.", "rev-vdW-DF2": -0.97, "r²SCAN+rVV10": -0.99, "optB88-vdW": -0.91, "RPBE": -0.83}, {"member": "ZrSi₂(021)", "rev-vdW-DF2": -0.92, "r²SCAN+rVV10": -0.98, "optB88-vdW": -0.81, "RPBE": -0.97}, {"member": "hexagonal MoSi₂(10-11)", "note": "I* moves an atom of the slab by 0.85 Å, so it doesn't simply lie on the face as that was cut.", "rev-vdW-DF2": -0.42, "r²SCAN+rVV10": -0.57, "optB88-vdW": -0.42, "RPBE": -0.62}, {"member": "tetragonal MoSi₂(110)", "rev-vdW-DF2": -0.07, "r²SCAN+rVV10": -0.16, "optB88-vdW": -0.07, "RPBE": -0.16}, {"member": "tetragonal MoSi₂(112)", "rev-vdW-DF2": -0.08, "r²SCAN+rVV10": 0.01, "optB88-vdW": -0.09, "RPBE": -0.21}, {"member": "tetragonal WSi₂(112)", "rev-vdW-DF2": -0.16, "r²SCAN+rVV10": -0.11, "optB88-vdW": -0.15, "RPBE": -0.28}], "agreement": {"margin": 0.05, "all methods but RPBE": {"on_each_member's_sign": {"agree": 12, "disagree": 0, "too_close_to_tell": 3}, "on_each_pair's_order": {"agree": 91, "disagree": 0, "too_close_to_tell": 14}}, "all methods": {"on_each_member's_sign": {"agree": 12, "disagree": 0, "too_close_to_tell": 3}, "on_each_pair's_order": {"agree": 86, "disagree": 3, "too_close_to_tell": 16}}, "r²SCAN+rVV10 against rev-vdW-DF2": {"on_each_member's_sign": {"agree": 12, "disagree": 0, "too_close_to_tell": 3}, "on_each_pair's_order": {"agree": 93, "disagree": 0, "too_close_to_tell": 12}, "mean_difference": -0.016, "mean_absolute_difference_as_percent_of_the_mean_size": 17.8, "mean_absolute_difference_in_changes_between_members_as_percent_of_their_mean_size": 21.4}, "optB88-vdW against rev-vdW-DF2": {"on_each_member's_sign": {"agree": 13, "disagree": 0, "too_close_to_tell": 2}, "on_each_pair's_order": {"agree": 95, "disagree": 0, "too_close_to_tell": 10}, "mean_difference": 0.028, "mean_absolute_difference_as_percent_of_the_mean_size": 11.6, "mean_absolute_difference_in_changes_between_members_as_percent_of_their_mean_size": 15.1}, "RPBE against rev-vdW-DF2": {"on_each_member's_sign": {"agree": 13, "disagree": 0, "too_close_to_tell": 2}, "on_each_pair's_order": {"agree": 91, "disagree": 1, "too_close_to_tell": 13}, "mean_difference": -0.0647, "mean_absolute_difference_as_percent_of_the_mean_size": 28.5, "mean_absolute_difference_in_changes_between_members_as_percent_of_their_mean_size": 33.1}}}, {"quantity": "the barrier, as the rise from the reactants to the highest of them, the top and the products, in eV", "methods_and_checks": ["Plane-wave PAW DFT. rev-vdW-DF2 made the structures and vibrations, from starts that learned potentials proposed, and r²SCAN+rVV10, optB88-vdW and RPBE are single points on those structures. optB88-vdW is close kin to rev-vdW-DF2, so their agreement shows little, and RPBE has no dispersion, so it binds large fragments too weakly. A star marks what is adsorbed. Each fragment is alone in its cell on a clean face, where a film that grows is crowded and rough. Energies are electronic, with no zero-point energy unless they say so. Against 15 barriers of small molecules on Ru, Rh, Ir and NiAl, derived from measurements (three are those of functionals that match molecular beams, one of them RPBE), the mean absolute error was 0.41 eV (46% of the mean size) in rev-vdW-DF2, 0.50 (55%) in r²SCAN+rVV10, 0.35 (39%) in optB88-vdW and 0.16 (18%) in RPBE. On average rev-vdW-DF2 put the 7 from the gas 0.56 eV (77%) too low, the 5 splittings on the surface 0.29 eV (31%) too low and the 3 recombinations 0.28 eV (22%) too high. In rev-vdW-DF2, 29 differences between them of over 0.2 eV (0.87 on average) were 58% off, and 86% had the right sign. So rev-vdW-DF2 missed our pass mark (0.2 eV and 25%, with differences under 50% off and 85% right in sign). RPBE met it. Trends between faces are barely tested. No measured case had a halogen, a precursor or a large ligand, or was on Mo or a silicide."], "members": [{"member": "C49-TiSi₂(021)", "rev-vdW-DF2": 0.32, "r²SCAN+rVV10": 0.31, "optB88-vdW": 0.3, "RPBE": 0.14}, {"member": "C54-TiSi₂(111)", "rev-vdW-DF2": 0.43, "r²SCAN+rVV10": 0.48, "optB88-vdW": 0.39, "RPBE": 0.25}, {"member": "C54-TiSi₂(131)", "note": "The Si–I distance is already 3.21 Å in the minimum before this saddle, as such a bond is stretched in the reactant too. SiIN(CH3)2* is 0.84 eV higher in rev-vdW-DF2 in the lowest pose found with no bond past the usual limit.", "r²SCAN+rVV10": 0.47, "optB88-vdW": 0.38, "RPBE": 0.38}, {"member": "HfSi(210)", "note": "In DFT a rough band between a minimum of the reactants and one of the products showed no saddle above both, so the top is the highest minimum on it.", "rev-vdW-DF2": 0.16, "r²SCAN+rVV10": 0.15, "optB88-vdW": 0.13, "RPBE": 0.13}, {"member": "Mo₃Si(110)", "rev-vdW-DF2": 0.24, "r²SCAN+rVV10": 0.32, "optB88-vdW": 0.24, "RPBE": 0.08}, {"member": "Mo₅Si₃(110)", "rev-vdW-DF2": 0.17, "r²SCAN+rVV10": 0.2, "optB88-vdW": 0.18, "RPBE": 0.11}, {"member": "NbSi₂(10-12)", "rev-vdW-DF2": 0.46, "r²SCAN+rVV10": 0.54, "optB88-vdW": 0.46, "RPBE": 0.26}, {"member": "TaSi₂(10-12)", "note": "I* moves an atom of the slab by 1.39 Å, so it doesn't simply lie on the face as that was cut.", "rev-vdW-DF2": 0.51, "r²SCAN+rVV10": 0.59, "optB88-vdW": 0.5, "RPBE": 0.27}, {"member": "TiSi(210)", "rev-vdW-DF2": 0.03, "r²SCAN+rVV10": 0.06, "optB88-vdW": 0.02, "RPBE": 0.06}, {"member": "Ti₅Si₃(0001)", "note": "SiIN(CH3)2* has no spin in r²SCAN+rVV10, which would make the slab a stronger magnet. Its energy includes rev-vdW-DF2's change with spin less the clean slab's, of -0.01 eV. SiIN(CH3)2* had the program's warning on its electronic state: unconfirmed state. SiN(CH3)2* has no spin in r²SCAN+rVV10, which would make the slab a stronger magnet. Its energy includes rev-vdW-DF2's change with spin less the clean slab's, of -0.01 eV. SiN(CH3)2* had the program's warning on its electronic state: unconfirmed state. I* has no spin in r²SCAN+rVV10, which would make the slab a stronger magnet. Its energy includes rev-vdW-DF2's change with spin less the clean slab's, of -0.03 eV. I* had the program's warning on its electronic state: unconfirmed state. The top has no spin in r²SCAN+rVV10, which would make the slab a stronger magnet. Its energy includes rev-vdW-DF2's change with spin less the clean slab's, of -0.04 eV. The top had the program's warning on its electronic state: changed order, unconfirmed state.", "rev-vdW-DF2": 0.96, "r²SCAN+rVV10": 1.08, "optB88-vdW": 0.94, "RPBE": 0.87}, {"member": "ZrSi₂(021)", "rev-vdW-DF2": 0.15, "r²SCAN+rVV10": 0.24, "optB88-vdW": 0.19, "RPBE": 0.18}, {"member": "hexagonal MoSi₂(10-11)", "note": "I* moves an atom of the slab by 0.85 Å, so it doesn't simply lie on the face as that was cut. On a rigid slab the saddle has no imaginary mode, so its lowest one is left out of the rates.", "rev-vdW-DF2": 0.44, "r²SCAN+rVV10": 0.51, "optB88-vdW": 0.43, "RPBE": 0.32}, {"member": "tetragonal MoSi₂(110)", "note": "On a rigid slab the saddle has no imaginary mode, so its lowest one is left out of the rates.", "rev-vdW-DF2": 0.12, "r²SCAN+rVV10": 0.04, "optB88-vdW": 0.13, "RPBE": 0.0}, {"member": "tetragonal MoSi₂(112)", "rev-vdW-DF2": 0.13, "r²SCAN+rVV10": 0.19, "optB88-vdW": 0.15, "RPBE": 0.1}, {"member": "tetragonal WSi₂(112)", "rev-vdW-DF2": 0.09, "r²SCAN+rVV10": 0.11, "optB88-vdW": 0.11, "RPBE": 0.06}]}]}